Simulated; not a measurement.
{"formula": "Ba2ZnH6", "space_group": "Fm-3m", "property": "effective masses", "method": {"name": "r²SCAN without spin–orbit coupling or phonons, as the bare bands' conductivity masses, averaged over each edge's carriers at 300 K", "program": "The DFT code and BoltzTraP2 26.3.1", "known_error": "In our tests against HSE06 with spin–orbit coupling, r²SCAN's mean masses were 8% off for the electrons of 12 semiconductors and 13% off for the holes of nine, which were mostly too light."}, "notes": ["The distance to the next band is the least at one k-point, among the states within 0.1 eV of the edge.", "The remaining notes are on the crystal's structure and ground state.", "The gap in r²SCAN is typically 20 to 30% too narrow, by our tests."], "caution": "Some of these results are doubtful; see the notes after them.", "structure": {"cell": {"a": 7.927}, "sites": [["Ba", "8c", 0.25, 0.25, 0.25], ["Zn", "4a", 0, 0, 0], ["H", "24e", 0.2291, 0, 0]], "relaxed_in": "r²SCAN", "starting_structure": "a calculated one from the Alexandria database"}, "values": {"electron_mass_mₑ": 0.39, "electron_density_of_states_mass_mₑ": 0.39, "effective_density_of_conduction_states_at_300_K_per_cm3": 6.2e+18, "conduction_bottom_at": "Γ", "distance_to_the_next_conduction_band_eV": 3.14, "hole_mass_mₑ": 0.5, "hole_density_of_states_mass_mₑ": 0.99, "effective_density_of_valence_states_at_300_K_per_cm3": 2.5e+19, "valence_top_at": "X", "distance_to_the_next_valence_band_eV": 1.78}, "ground_state": {"method": "r²SCAN", "program": "dft", "energy_above_hull_meV_per_atom": 38, "magnetic_order": "none"}, "notes_on_the_results": {"notes": ["HSE06 puts the conduction bottom at X, so the electrons' masses may differ from these."]}, "run_times": {"this_property": ["r²SCAN single point with band energies, 4 runs (9 atoms, 4×4×4 k-mesh): from 6 s (bands at 22 k-points) to 11 s (bands at 75 k-points) on 4 vCPUs (Intel Xeon), summing to 35 s.", "r²SCAN single point with band energies, 2 runs (9 atoms, 4×4×4 k-mesh, bands at 320 k-points): 4 to 12 s each on 16 vCPUs (Intel Xeon).", "BoltzTraP2, band interpolation and Boltzmann transport (9 atoms, 3 bands, 173 irreducible k-points): 9 s on 4 vCPUs (AMD EPYC).", "Together these used 7.2 vCPU-minutes."]}}